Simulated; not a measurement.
{"formula": "Ba2Ag7Zn", "space_group": "P-4m2", "property": "plasma frequency and Fermi velocity", "method": {"name": "r²SCAN", "program": "The DFT code and BoltzTraP2 26.3.1", "known_error": "In our tests on 28 metals, its plasma frequencies missed the measured ones by 13% in the median and were mostly too high, most of all in the magnets Fe and FeSn, at 1.7 and 2.6 times the measured."}, "notes": ["BoltzTraP2 interpolated the bands from 544 irreducible k-points. The sums over the Fermi surface are at 300 K, without spin–orbit coupling. The plasma frequency is Drude's, unscreened. All electrons are taken to have one mean free path λ, which isn't calculated. Correlations that make electrons heavier are left out."], "values": {"plasma_frequency_eV": 3.95, "rms_fermi_velocity_1e5_m_per_s": 6.58, "resistivity_times_mean_free_path_1e-16_ohm_m2": 22.0, "lowest_plasma_frequency_eV": 2.97, "highest_plasma_frequency_eV": 4.36, "resistivity_times_mean_free_path_along_best_axis_1e-16_ohm_m2": 18.3, "resistivity_times_mean_free_path_along_worst_axis_1e-16_ohm_m2": 36.5}, "structure": {"cell": {"a": 4.773, "c": 10.851}, "sites": [["Ba", "2g", 0, 0.5, 0.2494], ["Ag", "1a", 0, 0, 0], ["Ag", "1b", 0.5, 0.5, 0], ["Ag", "1c", 0.5, 0.5, 0.5], ["Ag", "2g", 0, 0.5, 0.6175], ["Ag", "2g", 0, 0.5, 0.8691], ["Zn", "1d", 0, 0, 0.5]], "relaxed_in": "r²SCAN", "starting_structure": "a calculated one from the Alexandria database"}, "ground_state": {"method": "r²SCAN", "program": "dft", "energy_above_hull_meV_per_atom": 51, "magnetic_order": "none"}, "notes_on_the_results": {"notes": ["The plasma frequency is 4.36 eV in the ab plane and 2.97 along c, with a root mean square of 3.95. On their own k-mesh, these sums have 0.34 states per eV and atom at the Fermi level.", "The resistivity times λ is 18.3 × 10⁻¹⁶ Ω m² in the ab plane and 36.5 along c, with a harmonic mean of 22.0."]}, "run_times": {"this_property": ["r²SCAN single point with band energies (10 atoms, 192 k-points, bands at 40 k-points): 74 s on 4 vCPUs (Intel Xeon).", "r²SCAN single point with band energies, 6 runs (10 atoms, 192 k-points): from 19 s (bands at 92 k-points) to 65 s (bands at 544 k-points) on 16 vCPUs, summing to 4.6 min.", "BoltzTraP2, band interpolation and Boltzmann transport, 4 runs (10 atoms, 7 bands): from 5 s (40 irreducible k-points) to 7 s (544 irreducible k-points) on 4 vCPUs (AMD EPYC), summing to 24 s.", "Together these used 80 vCPU-minutes."]}}